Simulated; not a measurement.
{"formula": "Ag3BiF6", "space_group": "P2_1/c", "property": "band gap", "method": {"name": "HSE06, without phonons or spin–orbit coupling, but for the values that name the coupling", "program": "dft", "known_error": "In our tests on 56 compounds of Tl, Pb or Bi, HSE06 without spin–orbit coupling missed the measured gap by 0.5 eV on average, and was usually too wide."}, "notes": ["HSE06's band edges were sought on its k-mesh, at points where the ground state's bands lie at or near their edges, and where its own levels pointed to a narrower gap. So a place that symmetry doesn't fix is usually taken from those bands, and is only rough.", "The change that spin–orbit coupling makes to the gap is from HSE06 made self-consistent with it.", "In our tests on 16 gaps under 4 eV, HSE06 with the coupling was 0.2 eV narrower than measured on average, and it can be 1 eV narrower in an ionic crystal.", "Coordinates of k are in the reciprocal axes of the conventional cell."], "values": {"band_gap_eV": 3.93, "gap_type": "indirect", "valence_top_at": "zone-boundary point k = (0.5, 0.5, −0.5)", "conduction_bottom_at": "near k = (0.24, 0, 0.08)", "least_direct_gap_eV": 4.22, "least_direct_gap_at": "Γ", "band_gap_with_spin_orbit_eV": 3.73, "least_direct_gap_with_spin_orbit_eV": 4.16}, "structure": {"cell": {"a": 5.985, "b": 6.284, "c": 9.808, "beta": 120.28}, "sites": [["Ag", "2a", 0, 0, 0], ["Ag", "4e", 0.1993, 0.076, 0.7382], ["Bi", "2d", 0.5, 0, 0.5], ["F", "4e", 0.1308, 0.1731, 0.4415], ["F", "4e", 0.2355, 0.7141, 0.4044], ["F", "4e", 0.4152, 0.0912, 0.2545]], "relaxed_in": "r²SCAN", "starting_structure": "a calculated one from the Alexandria database"}, "ground_state": {"method": "r²SCAN", "program": "dft", "energy_above_hull_meV_per_atom": 55, "band_gap_eV": 2.63, "band_gap_with_spin_orbit_eV": 2.49, "magnetic_order": "none"}, "run_times": {"this_property": ["HSE06 single point with band energies, 2 runs (20 atoms): 15 s (12 k-points, bands at 3 k-points) and 42 s (36 k-points, bands at 8 k-points) on 16 vCPUs (AMD EPYC).", "HSE06+SOC single point with band energies (20 atoms, 12 k-points, bands at 3 k-points): 68 s on 32 vCPUs (AMD EPYC).", "Together these used 51 vCPU-minutes."]}}